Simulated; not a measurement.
{"formula": "SrMo2O4(AsO4)2", "space_group": "P2_1/c", "property": "band gap under pressure", "method": {"name": "r²SCAN, from cells of slightly less and more volume with the shape and atoms relaxed, at 0 K", "program": "dft", "known_error": "In our tests of r²SCAN on nine mostly stiff crystals without moments, the gap's dE/d ln V was on average 1.0 eV from the measured one and its dE/dP 7 meV per GPa, though a soft crystal's error per GPa can be many times that."}, "notes": ["The remaining notes are on the crystal's structure and ground state.", "In a wide-gap oxide of Ti, V, Nb, Ta, Mo or W, the gap in r²SCAN is typically 0 to 15% below the measured edge of absorption, by our tests."], "values": {"gap_slope_with_pressure_meV_per_GPa": 40.7, "gap_slope_with_log_volume_eV": -2.24, "least_direct_gap_slope_with_log_volume_eV": -1.43, "hydrostatic_bulk_modulus_GPa": 55.0}, "structure": {"cell": {"a": 6.581, "b": 6.876, "c": 10.543, "beta": 91.63}, "sites": [["Sr", "2a", 0, 0, 0], ["Mo", "4e", 0.2517, 0.0454, 0.6647], ["As", "4e", 0.2428, 0.041, 0.3454], ["O", "4e", 0.0477, 0.6198, 0.8405], ["O", "4e", 0.2125, 0.6787, 0.0963], ["O", "4e", 0.2243, 0.185, 0.4728], ["O", "4e", 0.2432, 0.1474, 0.2016], ["O", "4e", 0.2575, 0.5102, 0.3222], ["O", "4e", 0.4615, 0.5899, 0.8603]], "relaxed_in": "r²SCAN", "starting_structure": "a calculated one from the Materials Project"}, "ground_state": {"method": "r²SCAN", "program": "dft", "energy_above_hull_meV_per_atom": 23, "band_gap_eV": 3.13, "magnetic_order": "none"}, "notes_on_the_results": {"notes": ["With 2% less and more volume (steps of 0.02 in ln V), and the shape and atoms relaxed, the pressure changes by +1.14 and −1.06 GPa, which is a bulk modulus of 55.0 GPa. Each 1% of volume changes a by 0.12%, b by 0.50% and c by 0.38%, and the angles too.", "The r²SCAN gap changes by +43 meV when squeezed and by −46 meV when stretched, so dE/d ln V is −2.24 eV and dE/dP is 40.7 meV per GPa.", "The least direct gap changes by +25 meV when squeezed and by −32 meV when stretched, so its dE/d ln V is −1.43 eV and its dE/dP is 26.0 meV per GPa."]}, "run_times": {"this_property": ["r²SCAN relaxation in a fixed cell, 9 runs (34 atoms, 90 k-points): from 29 s (2 steps) to 80 s (6 steps) on 16 vCPUs (AMD EPYC), summing to 7.9 min.", "r²SCAN single point with band energies, 3 runs (34 atoms, 24 k-points, bands at 43 k-points): 20 to 25 s each on 16 vCPUs (AMD EPYC), summing to 66 s.", "Together these used 2.4 vCPU-hours."]}}